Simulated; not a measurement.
{"property": "how strain changes a hop's barrier", "host": "β-Ga2O3", "formula": "Ga2O3", "defect": "an interstitial P", "symbol": "P_i", "method": "Plane-wave PAW DFT, in a supercell of 170 sites with one k-point away from Γ, Gaussian smearing of 0.01 eV and no symmetry, at 0 K and without vibrations, dispersion or spin–orbit coupling. The starts are the lowest form and the highest saddle of the lowest path for long-range travel that a search with elastic bands had found in r²SCAN, without strain and with an older build. r²SCAN relaxed the atoms to 0.005 eV/Å without strain, and to 0.01 at each strain of the series. The saddle, to twice those forces, came from a minimum-mode search that tested its curvature and order once but not its ends, and was mostly followed by relaxations across that mode and our own Newton steps along it. HSE06 and PBEsol each moved the atoms again, without strain. Each method has its own lattice and elastic constants, and its cutoff's middle is 570 eV in r²SCAN, 510 eV in HSE06 and 510 eV in PBEsol. Each relaxed cell was searched for lower electronic states. A strained one starts from the unstrained structure and magnetic order, so another form may come lower under strain. Dipoles come from the stress less the perfect supercell's, averaged over the defect's own symmetry. Charged formation energies have Kumagai and Oba's correction, with r²SCAN's static permittivity and its slope in the strain. Their dipoles take the band edge's own slope, in place of the program's estimated offset. A barrier is a plain difference of energies.", "known_error": "This kind missed its check against measurements. The main methods missed five measured migration volumes, all small, by 93% of their mean size on average. Only one was in a host with a gap, germanium, where r²SCAN has the right sign but over twice the size. No saddle's anisotropy was checked. A migration volume can depend on the supercell's size, mostly in oxides and Ge. In r²SCAN a larger supercell changed 13 of 77 migration volumes by over 10% and 0.5 Å³, with a median of 19% among those. Ten of them were among the 32 in oxides, and two among the five in Ge.", "definitions": "Strain and stress are positive in tension. The conventional cell's a lies along x and its b in the plane of x and y, and tensors are listed as xx, yy, zz, yz, xz and xy. The elastic dipole is minus the formation energy's slope in the strain, with the atoms' chemical potentials fixed. The relaxation volume is that energy's slope in the pressure, where 1 Å³ is 6.24 meV/GPa. It's the crystal's change of volume at a fixed number of sites. An atom's listed neighbours are only its nearest, and may leave out bonds that are over about a tenth longer. A charged defect's values depend on where its electrons go, and have the Fermi level tied to the valence band's top unless they name the conduction band. Where a strain splits either edge, dipoles and slopes take its mean. The barrier is the saddle's energy over the lowest form's, which needn't lie beside it, and leaves out the defect's formation. The migration dipole is the saddle's less the mean over the lowest form's orientations, and a positive migration volume means that pressure raises the barrier. Under biaxial strain the crystal is a film on the named plane with a free face, and under uniaxial stress a bar along the named direction with free sides, both by linear elasticity.", "notes": ["This charge needn't be the stable one at a given Fermi level.", "The series changes the barrier by more than the margin at which the search met another form. No such rival was strained, so at the larger strains this needn't be the barrier to travel.", "Without strain, one such path runs only along one line, or any equivalent one, and the search found none as low that spreads further."], "host_crystal": {"space_group": "C2/m", "a_b_c_Å": {"r²SCAN": [12.256, 3.04, 5.809], "HSE06": [12.279, 3.042, 5.808], "PBEsol": [12.279, 3.047, 5.81]}, "β_in_r²SCAN_degrees": 103.8, "volume_per_atom_Å3": {"r²SCAN": 10.51, "HSE06": 10.53, "PBEsol": 10.56}, "bulk_modulus_GPa": {"r²SCAN": 181, "HSE06": 181, "PBEsol": 168}, "elastic_constants_in_r²SCAN_GPa": {"C11": 243, "C12": 126, "C13": 138, "C15": -20, "C22": 355, "C23": 84, "C25": 13, "C33": 355, "C35": 9, "C44": 55, "C46": 19, "C55": 74, "C66": 99}, "band_gap_eV": {"r²SCAN": 3.02, "HSE06": 4.19, "PBEsol": 2.23}, "gap_under_pressure_meV_per_GPa": {"r²SCAN": 45.0, "HSE06": 46.3, "PBEsol": 45.6}}, "lowest_form": {"charge": 3, "net_spin_μB": 0, "structure_in_r²SCAN": {"point_group_within_0.1_Å": "m", "in_words": "One P lies between the sites, with 3 O at 1.57 Å and 1 Ga at 2.18 Å. One Ga lies between the sites, with 4 O at 1.83 to 1.99 Å and 1 P at 2.18 Å. A site of Ga, which in the perfect crystal has 6 neighbours at a mean 2.00 Å, is empty, with 3 O at 2.03 to 2.06 Å and 3 O at 2.26 to 2.30 Å from its middle. The host's other largest moves are O by 0.46 Å, Ga by 0.44 Å, O by 0.44 Å and O by 0.43 Å.", "nearest_atoms_Å": ["Ga -0.85 0.00 0.77", "P 0.78 0.00 -0.69", "O 0.71 -1.33 -1.51", "O 0.69 1.34 -1.51", "O 2.09 0.01 0.17", "O -2.14 0.00 -0.53", "O -0.17 -1.67 1.49", "O -0.19 1.67 1.48", "O -2.21 0.00 2.22", "Ga 3.69 0.00 -0.90"]}, "Bader_charges_and_volumes_in_r²SCAN": "P +2.62 e and 6.4 Å³; Ga +1.76 e and 8.0 Å³; the perfect host's Ga +1.99 e and 7.7 Å³; the perfect host's O -1.33 e and 12.4 Å³", "elastic_dipole_eV": {"r²SCAN": [19.8, 22.0, 36.5, 0.0, -2.6, 0.0], "HSE06": [21.2, 23.3, 37.8, 0.0, -2.5, 0.0], "PBEsol": [17.7, 20.0, 34.2, 0.0, -2.2, 0.0]}, "relaxation_volume_Å3": {"r²SCAN": 22.0, "HSE06": 23.3, "PBEsol": 21.5}, "relaxation_volume_with_the_Fermi_level_at_the_conduction_band_Å3": {"r²SCAN": 43.6, "HSE06": 45.5, "PBEsol": 43.4}}, "saddle": {"charge": 3, "net_spin_μB": 0, "structure_in_r²SCAN": {"point_group_within_0.1_Å": "1", "in_words": "One P lies between the sites, with 2 O at 1.51 to 1.56 Å. One Ga lies between the sites, with 3 O at 1.82 to 1.87 Å. A site of Ga, which in the perfect crystal has 4 neighbours at a mean 1.84 Å, is empty, with 1 O at 1.79 Å, 1 O at 1.94 Å and 2 O at 2.12 to 2.18 Å from its middle. The host's other largest moves are O by 0.44 Å, O by 0.38 Å, Ga by 0.38 Å and Ga by 0.37 Å.", "nearest_atoms_Å": ["Ga 0.70 0.17 0.99", "P -1.00 -0.40 -0.88", "O -0.43 0.18 -2.16", "O -2.38 -1.11 -1.00", "O 1.31 1.67 0.16", "O 1.43 -1.32 0.21", "O -1.10 0.29 1.49", "Ga -3.13 0.37 0.79", "Ga -3.18 -1.30 -2.78"]}, "Bader_charges_and_volumes_in_r²SCAN": "P +2.18 e and 9.2 Å³; Ga +1.94 e and 7.5 Å³", "elastic_dipole_eV": {"r²SCAN": [10.3, 7.2, 34.3, 2.5, 1.8, -1.2], "HSE06": [11.0, 7.4, 34.8, 2.3, 2.3, -0.9], "PBEsol": [8.6, 5.1, 31.0, 2.1, 1.6, -0.6]}, "relaxation_volume_Å3": {"r²SCAN": 14.1, "HSE06": 14.7, "PBEsol": 12.9}, "relaxation_volume_with_the_Fermi_level_at_the_conduction_band_Å3": {"r²SCAN": 35.7, "HSE06": 36.9, "PBEsol": 34.8}}, "hop": {"largest_moves_between_its_ends": "P by (-0.4, 1.1, 0.1) Å", "barrier_eV": {"r²SCAN": 2.0, "HSE06": 2.2, "PBEsol": 1.72}, "migration_dipole_eV": {"r²SCAN": [-9.4, -14.8, -2.3, 2.5, 4.4, -1.2], "HSE06": [-10.3, -15.9, -3.0, 2.3, 4.9, -0.9], "PBEsol": [-9.2, -14.9, -3.2, 2.1, 3.8, -0.6]}, "migration_volume_Å3": {"r²SCAN": -7.9, "HSE06": -8.7, "PBEsol": -8.6}, "slopes_of_the_barrier": {"meV_per_%_of_biaxial_strain": {"(0 0 1)": {"r²SCAN": 221, "HSE06": 237, "PBEsol": 215}}, "meV_per_%_of_strain_under_uniaxial_stress": {"[1 0 0]": {"r²SCAN": 28, "HSE06": 30, "PBEsol": 25}}}, "classical_rates_with_an_assumed_prefactor_of_1e13_per_s": {"at_400_°C": {"log10_of_hops_per_s": {"r²SCAN": -2.0, "HSE06": -3.5, "PBEsol": 0.1}, "factor_at_1_GPa_of_pressure": {"r²SCAN": 2.3, "HSE06": 2.5, "PBEsol": 2.5}, "range_of_the_methods_in_decades": 3.6}, "at_1000_°C": {"log10_of_hops_per_s": {"r²SCAN": 5.1, "HSE06": 4.3, "PBEsol": 6.2}, "factor_at_1_GPa_of_pressure": {"r²SCAN": 1.6, "HSE06": 1.6, "PBEsol": 1.6}, "range_of_the_methods_in_decades": 1.9}}}, "agreement_of_the_methods": "Each of the defect's volumes and slopes has 3 methods. Of the 7 that aren't close to zero, they agree on every sign, and their range is a median 9% of the largest size.", "series_in_r²SCAN": {"hydrostatic_pressure": {"volume_change_%": [-1.5, 0.0, 1.5], "pressure_GPa": [2.8, 0.0, -2.63], "lowest_form": {"mean_distance_from_P_to_its_3_nearest_O_Å": [1.568, 1.568, 1.567]}, "saddle": {"mean_distance_from_P_to_its_2_nearest_O_Å": [1.542, 1.538, 1.535]}, "barrier_eV": [1.863, 1.997, 2.13]}, "biaxial_strain_on_(0 0 1)": {"strain_%": [-2.0, -1.0, 0.0, 1.0, 2.0], "stress_GPa": [-6.97, -3.54, 0.0, 3.55, 7.05], "volume_change_per_unit_strain": 1.37, "lowest_form": {"mean_distance_from_P_to_its_3_nearest_O_Å": [1.569, 1.568, 1.568, 1.567, 1.566]}, "saddle": {"mean_distance_from_P_to_its_2_nearest_O_Å": [1.547, 1.543, 1.538, 1.533, 1.53]}, "barrier_eV": [1.571, 1.779, 1.997, 2.22, 2.449]}, "uniaxial_stress_along_[1 0 0]": {"strain_%": [-1.0, 0.0, 1.0], "stress_GPa": [-1.54, 0.0, 1.56], "volume_change_per_unit_strain": 0.38, "lowest_form": {"mean_distance_from_P_to_its_3_nearest_O_Å": [1.567, 1.568, 1.568]}, "saddle": {"mean_distance_from_P_to_its_2_nearest_O_Å": [1.539, 1.538, 1.538]}, "barrier_eV": [1.968, 1.997, 2.025]}}, "run_times": ["r²SCAN relaxation and search for lower states of the perfect supercell, in the DFT code (170 atoms): 139 s on 8 vCPUs (AMD EPYC).", "r²SCAN relaxation and search for lower states, in the DFT code (171 atoms): 266 s on 8 vCPUs (AMD EPYC).", "r²SCAN relaxations and searches for lower states under strain of the perfect supercell, in the DFT code, 3 runs (170 atoms): 254 to 506 s each on 8 vCPUs (AMD EPYC).", "r²SCAN relaxations and searches for lower states under strain, in the DFT code (171 atoms): 1,883 s on 8 vCPUs (AMD EPYC).", "r²SCAN saddle search and search for lower states, in the DFT code (171 atoms): 1,039 s on 8 vCPUs (AMD EPYC).", "r²SCAN saddle searches and searches for lower states under strain, in the DFT code (171 atoms): 3,186 s on 8 vCPUs (Intel Xeon).", "HSE06 relaxation and search for lower states of the perfect supercell, in the DFT code (170 atoms): 29 s on one H200.", "HSE06 relaxation and search for lower states, in the DFT code (171 atoms): 27 s on one H200.", "HSE06 saddle search and search for lower states, in the DFT code (171 atoms): 38 s on one H200.", "PBEsol relaxation and search for lower states of the perfect supercell, in the DFT code (170 atoms): 99 s on 8 vCPUs (AMD EPYC).", "PBEsol relaxation and search for lower states, in the DFT code (171 atoms): 111 s on 8 vCPUs (AMD EPYC).", "PBEsol saddle search and search for lower states, in the DFT code (171 atoms): 216 s on 8 vCPUs (Intel Xeon)."]}